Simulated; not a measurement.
{"formula": "EuRu2P2", "space_group": "I4/mmm", "property": "magnetic ordering temperature, exchange couplings and magnons", "method": {"name": "r²SCAN+U (U = 5.4 eV on Eu) linear response, with a classical Monte Carlo", "program": "The DFT code and UppASD 6.0.2"}, "notes": ["The spins are turned slightly, with all the electrons free to relax, and the energy is mapped on E = −Σ J e·e over pairs of unit vectors, so a positive J favours parallel spins.", "The Curie–Weiss temperature is much rougher than an ordering temperature, and can have the wrong sign where couplings compete.", "A coupling's neighbours are the number of such pairs that an atom of its first site has, on average.", "The remaining notes are on the crystal's structure and ground state.", "r²SCAN puts Eu's filled 4f levels too high, which narrows the gap of a compound of divalent Eu or closes it, and its volume can be 5% too small.", "r²SCAN can choose the wrong magnetic order in a metal."], "caution": "Some of these results are doubtful; see the notes after them.", "values": {"curie_temperature_K": 28, "mean_field_temperature_K": 34, "curie_weiss_temperature_K": 34, "model_keeps_the_order": true, "magnon_bandwidth_meV": 3.2, "mean_spins_with_what_they_induce_μB": {"Eu": 7.0}, "chief_couplings": [{"pair": "Eu–Eu", "distance_Å": 4.02, "neighbours": 4, "J_meV": 0.9}, {"pair": "Eu–Eu", "distance_Å": 5.69, "neighbours": 4, "J_meV": 0.49}, {"pair": "Eu–Eu", "distance_Å": 6.09, "neighbours": 8, "J_meV": 0.24}, {"pair": "Eu–Eu", "distance_Å": 8.05, "neighbours": 4, "J_meV": -0.2}, {"pair": "Eu–Eu", "distance_Å": 8.34, "neighbours": 16, "J_meV": 0.1}, {"pair": "Eu–Eu", "distance_Å": 10.09, "neighbours": 8, "J_meV": 0.06}]}, "structure": {"cell": {"a": 4.024, "c": 10.776}, "sites": [["Eu", "2a", 0, 0, 0], ["Ru", "4d", 0, 0.5, 0.25], ["P", "4e", 0, 0, 0.3556]], "relaxed_in": "r²SCAN", "starting_structure": "a calculated one from the Materials Project"}, "ground_state": {"method": "r²SCAN", "program": "dft", "energy_above_hull_meV_per_atom": 0, "magnetic_order": "ferromagnetic"}, "notes_on_the_results": {"notes": ["Europium's couplings are weak, so they can be sensitive to the PAW data, to the U, and to the orbitals on which that acts, which here are orthogonalised pseudo-atomic ones.", "In this calculation it is a metal.", "All of one atom's couplings add up to: Eu +8.66 meV. The model fades them out between 12 and 24 Å, and each sum is of the faded ones, though the chief couplings are given whole.", "In the model this order is stable against every small turn, so no spiral, canting or other order lies lower.", "The magnons are from linear spin-wave theory without anisotropy, and the stiffness D of ħω = Dq² is 8.8 meV Å², the geometric mean of three principal values that run from 5.5 to 22. That is an exchange stiffness A of 0.28 pJ/m. But the long waves depend too much on distant couplings for that to be given as a value. The higher magnons would be broadened by the electrons' spin flips.", "The response is on a k-mesh of 1,125 points, with a smearing of 0.1 eV.", "A metal's distant couplings converge slowly. In our test on 142 metals of up to 16 atoms, by the force theorem, a k-mesh 1.5 times as fine, with the couplings faded out by 36 Å, changed the mean-field temperature by a median 1%. It changed those stiffnesses and magnon speeds that we would give as values by a median 3%, and one in ten by over 14%, and it reversed the order's stability against small turns in 9 of the metals."]}, "run_times": {"this_property": ["r²SCAN+U single point (5 atoms, 200 k-points, spin-polarised, light settings): 10 s on 4 vCPUs (AMD EPYC).", "r²SCAN+U single point with exchange couplings (5 atoms, 1,125 k-points, spin-polarised): 5.4 min on 4 vCPUs (Intel Xeon).", "UppASD, classical Heisenberg Monte Carlo temperature scan with the model's ground state and spin waves (1 spin and 336 couplings per cell, supercells of some thousands of spins): 5.2 min on 2 vCPUs (AMD EPYC).", "Together these used 33 vCPU-minutes."]}}